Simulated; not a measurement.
{"formula": "Sc6RhZn5", "space_group": "Cmmm", "property": "optical response and colour of a metal", "method": {"name": "r²SCAN", "program": "dft", "known_error": "In our tests on 21 metals, its reflectance near 633 nm missed the measured one by 4 percentage points in the median, but by 19 to 28 in copper, TiN and AuAl₂, and in an earlier test by 38 in VN."}, "notes": ["The spectrum is that of independent particles, without local fields or spin–orbit coupling. The free electrons' damping isn't calculated, but taken as 0.1 eV. The transitions between bands are smeared by 0.1 eV, and their lifetimes, which would smooth peaks and dips, are left out.", "A reflectance is a flat surface's at normal incidence, and the colour is that of its mirror reflection in daylight. They and ε are means over polarisations. The film is free-standing and has that mean ε, and the sunlight is AM1.5G. The sphere is far smaller than the wavelength, and a value for a range is a mean over photon energy.", "The lowest plasmon is taken as the first energy at which ε₁ rises through zero with an ε₂ under 2, or under 5 if that zero is sharp. The strongest peak of energy loss can lie far higher. Over 8 eV ε₁ often grazes zero, so the plasmon can be many eV wide, and another zero could have counted. Its energy hasn't been tested against measurement."], "values": {"unscreened_plasma_energy_of_free_electrons_eV": 3.48, "least_unscreened_plasma_energy_over_polarisations_eV": 3.16, "polarisation_of_plasmon_and_onset": "along a", "lowest_plasmon_eV": 13.47, "interband_onset_eV": null, "reflectance_percent": {"450 nm": 42, "550 nm": 46, "633 nm": 49, "650 nm": 49}, "permittivity_at_633_nm": {"ε1": -0.22, "ε2": 14}, "interband_ε2": {"0.5 eV": 60, "0.75 eV": 22, "1 eV": 21, "1.25 eV": 18, "1.5 eV": 17, "2 eV": 14, "3 eV": 11, "5 eV": 8.7}, "plasmonic_quality_−ε1/ε2_at_633_nm": 0.02, "colour_CIELAB": {"L*": 74, "a*": 1, "b*": 4, "C*": 4}, "sunlight_absorbed_by_an_opaque_piece_percent": 46, "daylight_through_a_10_nm_film_percent": 33, "width_of_hyperbolic_range_eV": 0.0, "absorption_of_a_small_sphere_in_water_um2_per_um3": {"400 to 700 nm": 19, "700 to 1350 nm": 7.8}, "mean_interband_ε2_from_800_to_2500_nm": 23}, "structure": {"cell": {"a": 4.663, "b": 13.957, "c": 6.677}, "sites": [["Sc", "4k", 0, 0, 0.2436], ["Sc", "8n", 0, 0.3367, 0.2461], ["Rh", "2b", 0.5, 0, 0], ["Zn", "2c", 0.5, 0, 0.5], ["Zn", "4i", 0, 0.1687, 0], ["Zn", "4j", 0, 0.168, 0.5]], "relaxed_in": "r²SCAN", "starting_structure": "a calculated one from the Alexandria database"}, "ground_state": {"method": "r²SCAN", "program": "dft", "energy_above_hull_meV_per_atom": 0, "magnetic_order": "none"}, "notes_on_the_results": {"notes": ["The free electrons' plasma energy is 3.48 eV (3.8 along a, 3.4 along b and 3.2 along c). The plasmon is given for light polarised along a, where the crystal conducts best. That polarisation's ε₁ first rises through zero at 1.48 eV, but with an ε₂ of 15 that is too damped to count as a plasmon. The lowest zero that is sharp, or has little loss, is the plasmon at 13.47 eV.", "For light polarised along a, the ε₂ of the transitions between bands is already over 1 at 0.3 eV, the lowest energy that is looked at, so no onset is given. A clear window, in which it stays under 1 just above the plasmon, is looked for only where the plasmon lies under 5 eV.", "At 633 nm, by axis, ε is 0.46 + 15i along a, −0.39 + 14i along b and −0.73 + 14i along c.", "The absorption of a small sphere of it in water has no strong, clear peak between 0.5 and 5 eV, but rises to 59 μm² per μm³ by 5 eV. The sphere's plasmon needs ε₁ near −3.5 and a small ε₂.", "From 1.48 eV to 2.11 eV, ε₁ is negative for one polarisation and positive for another, and that is the widest of several such stretches. But to count as hyperbolic it has to be larger in size than ε₂ in both, and no such range is 0.05 eV wide. Within that stretch it comes nearest at 1.84 eV, where ε is 0.55 + 15i along a, −1.2 + 15i along b and −0.82 + 16i along c."]}, "run_times": {"this_property": ["r²SCAN single point with independent-particle optics (12 atoms, 320 k-points, 80-point k-mesh for the optics, 172 bands, k·p interpolation between the k-points): 2.2 min on 4 vCPUs (AMD EPYC)."]}}